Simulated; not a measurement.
{"formula": "V4AuSnC2", "space_group": "P-6m2", "property": "orbital make-up of the electronic states", "method": {"name": "r²SCAN, with Löwdin's projections of the states", "program": "our DFT code", "known_error": "In our tests on 61 crystals, our DFT code and VASP agreed within 0.05 eV on a centre and 1 point on a share nine times in ten, but another choice of orbitals often changes a share by 10 to 60% of itself, and typically moves a centre by 0.1 eV, or by 0.3 for an early metal's d and 0.7 for a metal's p."}, "notes": ["Our DFT code projects the states on free atoms' orbitals, made orthogonal by Löwdin's method, and our own script averages over energy, so counts and shares are approximate.", "A shell's centre is the mean energy of the middle 80% of its filled states, over all its element's atoms, and its marks are the means around their 10% and 90% points. Its count includes its share of the bonds, so a formally empty shell has one too.", "Energies are from the Fermi level, and states are counted down to −12 eV, or −17 for V 3d, Sn 5s, Sn 5p and C 2p. A shell may have gaps between its marks, so its centre is a mean and needn't be a level. Weight in a distant band can pull a mark far out, and the centre too.", "Densities of states are of both spins, and are converged to about 5%, except beside narrow peaks and in dips. Those at the Fermi level are averaged over about 0.1 eV, so beside a steep edge they take in its tail.", "The rest of the states lies in shells that aren't named, such as most elements' outer s, or in no orbital, as between the atoms. Most metals' empty p shells aren't projected on, so their neighbours' counts and shares take in part of that weight.", "These states are calculated without spin–orbit coupling, which would split Au 5d and Sn 5p."], "caution": "The crystal's structure or ground state is in some doubt; see the notes after the results.", "structure": {"cell": {"a": 3.016, "c": 13.083}, "sites": [["V", "2g", 0, 0, 0.3269], ["V", "2h", "1/3", "2/3", 0.1678], ["Au", "1a", 0, 0, 0], ["Sn", "1d", "1/3", "2/3", 0.5], ["C", "2i", "2/3", "1/3", 0.2459]], "relaxed_in": "r²SCAN", "starting_structure": "a calculated one from the Open Quantum Materials Database"}, "values": {"filled_shells": {"V 3d": {"electrons_per_atom": 3.9, "centre_eV": -2.57, "lower_mark_eV": -6.4, "upper_mark_eV": -0.4}, "Au 5d": {"electrons_per_atom": 9.6, "centre_eV": -4.83, "lower_mark_eV": -6.2, "upper_mark_eV": -3.0}, "Sn 5s": {"electrons_per_atom": 1.4, "centre_eV": -8.22, "lower_mark_eV": -11.7, "upper_mark_eV": -3.5}, "Sn 5p": {"electrons_per_atom": 2.8, "centre_eV": null, "lower_mark_eV": null, "upper_mark_eV": -1.9}, "C 2p": {"electrons_per_atom": 3.3, "centre_eV": -4.58, "lower_mark_eV": -6.1, "upper_mark_eV": -3.5}}, "states_at_the_fermi_level_per_eV_per_atom": 0.58, "mean_states_per_eV_per_atom_in_ranges_from_the_fermi_level": {"−1.5 to 0 eV": 0.61, "−0.3 to 0 eV": 0.61, "0 to 0.3 eV": 0.64, "0 to 1.5 eV": 0.96}, "shares_at_the_fermi_level_percent": {"V 3d": 76, "Au 5d": 5, "Sn 5p": 4, "C 2p": 3, "Sn 5s": 2, "the rest": 9}, "states_at_the_fermi_level_per_eV_per_atom_of_its_element": {"V 3d": 0.88, "Au 5d": 0.25, "Sn 5s": 0.084, "Sn 5p": 0.18, "C 2p": 0.077}}, "ground_state": {"method": "r²SCAN", "program": "our DFT code", "energy_above_hull_meV_per_atom": 65, "magnetic_order": "antiferromagnetic", "kind_of_order_is_decided_in_this_method": false}, "notes_on_the_results": {"notes": ["Part of Sn 5p lies far down, among the s bands, which pull its lower mark down to −9.5 eV, and can pull its centre too, which comes out at −4.40 eV, so neither is given as a value.", "Within 1.5 eV of the Fermi level the density of states, per eV and atom and averaged over about 0.1 eV, is highest (1.56) at +1.45 eV. Within 1.5 eV of the Fermi level it is lowest (0.39) at −1.35 eV.", "The remaining notes are on the crystal's structure and ground state.", "The magnetic order is undecided, since the lowest states are too close to rank with confidence. DFT often gives a metal weak moments that the real one lacks, so this one's may not be real."]}, "run_times": {"this_property": ["Our DFT code, r²SCAN single point with density of states (16 atoms, 252 k-points, 1,430-point k-mesh for the density of states, spin-polarised): 66 s on 16 vCPUs (AMD EPYC)."]}}